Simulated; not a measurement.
{"formula": "MgSc5S6", "space_group": "C2/m", "property": "optical response and colour of a metal", "method": {"name": "r²SCAN", "program": "dft", "known_error": "In our tests on 21 metals, its reflectance near 633 nm missed the measured one by 4 percentage points in the median, but by 19 to 28 in copper, TiN and AuAl₂, and in an earlier test by 38 in VN."}, "notes": ["The spectrum is that of independent particles, without local fields or spin–orbit coupling. The free electrons' damping isn't calculated, but taken as 0.1 eV. The transitions between bands are smeared by 0.1 eV, and their lifetimes, which would smooth peaks and dips, are left out.", "A reflectance is a flat surface's at normal incidence, and the colour is that of its mirror reflection in daylight. They and ε are means over polarisations. The film is free-standing and has that mean ε, and the sunlight is AM1.5G. The sphere is far smaller than the wavelength, and a value for a range is a mean over photon energy. The dip is the lowest clear local minimum from 390 to 750 nm, and its place is only rough.", "The lowest plasmon is taken as the first energy at which ε₁ rises through zero with an ε₂ under 2, or under 5 if that zero is sharp. The strongest peak of energy loss can lie far higher."], "values": {"unscreened_plasma_energy_of_free_electrons_eV": 3.76, "least_unscreened_plasma_energy_over_polarisations_eV": 2.92, "polarisation_of_plasmon_and_onset": "in the direction in which the crystal conducts best", "lowest_plasmon_eV": 2.6, "interband_onset_eV": null, "width_of_clear_window_above_plasmon_eV": 1.26, "reflectance_percent": {"450 nm": 6, "550 nm": 59, "633 nm": 72, "650 nm": 74}, "permittivity_at_633_nm": {"ε1": -4.9, "ε2": 2.3}, "dip_in_reflectance": {"wavelength_nm": 430, "reflectance_percent": 2}, "interband_ε2": {"0.5 eV": 148, "0.75 eV": 32, "1 eV": 11, "1.25 eV": 6.2, "1.5 eV": 3.9, "2 eV": 2.0, "3 eV": 0.52, "5 eV": 5.5}, "plasmonic_quality_−ε1/ε2_at_633_nm": 2.1, "colour_CIELAB": {"L*": 80, "a*": -4, "b*": 66, "C*": 66}, "sunlight_absorbed_by_an_opaque_piece_percent": 33, "daylight_through_a_10_nm_film_percent": 81, "width_of_hyperbolic_range_eV": 0.0, "absorption_of_a_small_sphere_in_water_um2_per_um3": {"400 to 700 nm": 47, "700 to 1350 nm": 6.7}, "mean_interband_ε2_from_800_to_2500_nm": 28}, "structure": {"cell": {"a": 6.37, "b": 11.069, "c": 6.378, "beta": 109.51}, "sites": [["Mg", "2a", 0, 0, 0], ["Sc", "2d", 0, 0.5, 0.5], ["Sc", "4g", 0, 0.3334, 0], ["Sc", "4h", 0, 0.1654, 0.5], ["S", "4i", 0.2451, 0, 0.7557], ["S", "8j", 0.2464, 0.1639, 0.2483]], "relaxed_in": "r²SCAN", "starting_structure": "a calculated one from the Alexandria database"}, "ground_state": {"method": "r²SCAN", "program": "dft", "energy_above_hull_meV_per_atom": 44, "magnetic_order": "none"}, "notes_on_the_results": {"notes": ["The free electrons' plasma energy is 3.76 eV (4.5 at 53° from c, 3.7 along b and 2.9 at 33° from a). The plasmon is given for light polarised in the direction in which the crystal conducts best. With the transitions between bands, the lowest plasmon lies at 2.60 eV, where that polarisation's ε₁ rises through zero and ε₂, with the free electrons' part, is 1.1.", "Up to 8 eV, the mean ε₂ of the transitions between bands has local peaks of 156 at 0.4 eV and 7.8 at 6.2 eV. For light polarised in the direction in which the crystal conducts best, the ε₂ of the transitions between bands is already over 1 at 0.3 eV, the lowest energy that is looked at, so no onset is given. But it falls under 1 higher up. Counting only energies below 5 eV, it stays there longest from 2.58 eV, and that stretch ends at 3.86 eV. It stays under 1 from the plasmon up to 3.86 eV, which is a clear window of 1.26 eV.", "At 633 nm, depending on the polarisation, the reflectance runs from 68 to 76%, a contrast of 8 points.", "Between 0.5 and 5 eV, a small sphere of it in water absorbs with its most prominent peak at 2.16 eV, where its cross-section for each volume is 117 μm² per μm³ and ε is −3.5 + 1.8i for the polarisation that absorbs most. The sphere's plasmon needs ε₁ near −3.5 and a small ε₂.", "From 0.3 eV, the lowest energy that is looked at, to 0.49 eV, ε₁ is negative for one polarisation and positive for another, and that is the widest of several such stretches. But to count as hyperbolic it has to be larger in size than ε₂ in both, and no such range is 0.05 eV wide. Within that stretch it comes nearest at 0.36 eV, where ε is −123 + 193i at 43° from c and 82 + 131i at 24° from a."]}, "run_times": {"this_property": ["r²SCAN single point with independent-particle optics (12 atoms, 288 k-points, 140 bands, k·p interpolation between the k-points): 52 s on 16 vCPUs (AMD EPYC)."]}}